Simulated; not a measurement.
{"formula": "NbOF3", "space_group": "P2_12_12_1", "property": "elastic stiffness", "method": {"name": "r²SCAN, from the stresses under strains of about 1% with the atoms relaxed, at 0 K", "program": "dft", "known_error": "In our tests of r²SCAN on semiconductors and insulators without moments, the bulk modulus was typically 6% from the measured one (167 crystals), and the shear modulus 4%, mostly too high (57)."}, "notes": ["The constants are the independent ones, in Voigt's notation, with x along a and y in the plane of a and b.", "The first three moduli are a polycrystal's, as Hill's means of Reuss's and Voigt's bounds, and they give the sound speeds and the Debye temperature. The hydrostatic bulk modulus is a single crystal's, in the limit of zero pressure. The minimum conductivity is Cahill's estimate of what vibrations alone would carry in the same solid fully disordered, at high temperature, and isn't the crystal's.", "An elastically stable crystal can still have unstable vibrations.", "The remaining notes are on the crystal's structure and ground state.", "In a wide-gap oxide of Ti, V, Nb, Ta, Mo or W, the gap in r²SCAN is typically 0 to 15% below the measured edge of absorption, by our tests."], "values": {"bulk_modulus_GPa": 34.7, "shear_modulus_GPa": 28.4, "young_modulus_GPa": 66.9, "poisson_ratio": 0.18, "elastically_stable": true, "elastic_constants_GPa": {"C11": 50.7, "C12": 21.9, "C13": 11.5, "C22": 76.8, "C23": 27.7, "C33": 73.8, "C44": 37.0, "C55": 35.7, "C66": 27.0}, "density_g_per_cm3": 4.14, "hydrostatic_bulk_modulus_GPa": 33.5, "bulk_modulus_bounds_GPa": [33.5, 35.9], "shear_modulus_bounds_GPa": [27.5, 29.3], "universal_anisotropy_index": 0.4, "bulk_over_shear_modulus": 1.22, "young_moduli_along_x_y_z_GPa": [44.3, 60.1, 63.5], "linear_compressibilities_along_x_y_z_per_TPa": [15.3, 5.35, 9.15], "longitudinal_sound_speed_km_per_s": 4.19, "transverse_sound_speed_km_per_s": 2.62, "mean_sound_speed_km_per_s": 2.88, "debye_temperature_K": 362, "minimum_lattice_thermal_conductivity_W_per_m_K": 0.93}, "structure": {"cell": {"a": 4.983, "b": 5.74, "c": 9.299}, "sites": [["Nb", "4a", 0.1484, 0.0887, 0.1433], ["O", "4a", 0.0149, 0.38, 0.2425], ["F", "4a", 0.027, 0.8749, 0.7385], ["F", "4a", 0.1473, 0.6592, 0.4954], ["F", "4a", 0.2119, 0.1161, 0.5071]], "relaxed_in": "r²SCAN", "starting_structure": "a calculated one from the Materials Project"}, "ground_state": {"method": "r²SCAN", "program": "dft", "energy_above_hull_meV_per_atom": 0, "magnetic_order": "none"}, "run_times": {"this_property": ["r²SCAN relaxation in a fixed cell for the elastic constants, 7 runs (20 atoms, 90 k-points): from 10 s (3 steps) to 31 s (7 steps) on 16 vCPUs, summing to 2.8 min."]}}